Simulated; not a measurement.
{"formula": "BiOI", "space_group": "P4/nmm", "property": "relaxed structure and ground state", "method": {"name": "BEEF-vdW", "program": "VASP 6.6.1", "in_general": "The crystal is relaxed with density functional theory in VASP, a plane-wave PAW code, using BEEF-vdW, a nonlocal van der Waals functional that was trained on molecules, solids and surfaces, with spin. DFT starts from a learned potential's guess (PET-MAD or PET-OMat) where that lies near the starting structure, and from the starting structure too where the guess goes far. A few collinear magnetic orders are tried wherever a moment survives, and the relaxation keeps the starting symmetry unless such an order lowers it. All this is at 0 K, for perfectly ordered crystals, without zero-point energy, spin–orbit coupling or a Hubbard U. VASP gives the energies, forces and stresses, and our own optimiser moves the atoms and the cell, with the stress corrected for the finite cutoff.", "caveats": ["Spin–orbit coupling, which is left out, may narrow or close this gap. In our tests on 266 insulators with bismuth, pooled over methods from PBE and r²SCAN to hybrids and G₀W₀, it took 0.45 eV off the gap in the median, and up to 1.7."]}, "values": {"volume_Å3_per_atom": 27.35, "density_g_per_cm3": 7.12, "formation_energy_eV_per_atom": -0.974, "band_gap_eV": 1.48, "least_direct_gap_eV": 1.81, "magnetic_order": "none"}, "structure": {"origin_choice": 2, "cell": {"a": 4.064, "c": 9.933}, "sites": [["Bi", "2c", 0.25, 0.25, 0.1247], ["O", "2a", 0.75, 0.25, 0], ["I", "2c", 0.25, 0.25, 0.684]], "relaxed_in": "BEEF-vdW", "starting_structure": "a measured one from the Crystallography Open Database", "before_relaxation": {"space_group": "P4/nmm", "origin_choice": 2, "cell": {"a": 3.994, "c": 9.155}, "sites": [["Bi", "2c", 0.25, 0.25, 0.1336], ["O", "2a", 0.75, 0.25, 0], ["I", "2c", 0.25, 0.25, 0.6659]]}}, "measured": ["Measured at 295 K: a = 3.994 Å and c = 9.155 Å (Kandanapitiye et al., Inorganic Chemistry, 2014; COD 4341500). The relaxed volume is 12.3% larger. In the measured cell, the relaxed fractional coordinates put every atom within 0.17 Å of its measured place."], "notes_on_the_results": {"notes": ["Relaxed BiOI: space group P4/nmm, 6 atoms in the primitive cell, 27.35 Å³ per atom, 7.12 g/cm³", "Neighbours: Bi has 4 O at 2.38 Å and 4 I at 3.45 Å [BiO₄I₄ square antiprism]. O has 4 Bi at 2.38 Å. I has 4 Bi at 3.45 Å. The shortest Bi–Bi distance is 3.79 Å.", "The strongest bonds, judged by their lengths, form layers, and the shortest contact between those is I–I at 4.65 Å.", "Formation energy: −0.974 eV per atom, from rhombohedral Bi (space group R-3m), O₂ molecules and solid I₂ (space group Cmce).", "Magnetism: no moments survive from a start with parallel spins.", "Band gap (BEEF-vdW): 1.48 eV, indirect, from a point near k = (0.44, 0, 0.44) to Γ. The least direct gap is 1.81 eV, at Z. Spin–orbit coupling, which is left out, may narrow or close this gap. In our tests on 266 insulators with bismuth, pooled over methods from PBE and r²SCAN to hybrids and G₀W₀, it took 0.45 eV off the gap in the median, and up to 1.7. Here k is in the reciprocal axes of the conventional cell."]}, "run_times": {"this_calculation": ["VASP, BEEF-vdW single point (6 atoms, 32 k-points, spin-polarised, light settings): 49 s on 16 vCPUs (AMD EPYC).", "The learned potential PET-OMat, finite-difference Hessian to precondition DFT's relaxation, 2 runs (6 atoms): 9 to 13 s each on 4 vCPUs (Intel Xeon).", "VASP, BEEF-vdW relaxation, 2 runs (6 atoms): 89 s (32 k-points, 4 steps) and 2.0 min (128 k-points, 3 steps) on 16 vCPUs (AMD EPYC).", "VASP, BEEF-vdW single point with band energies (6 atoms, 64 k-points, bands at 94 k-points): 91 s on 16 vCPUs (AMD EPYC).", "Together these used 94 vCPU-minutes."]}}